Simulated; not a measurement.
{"material": "amorphous SiO₂/largely crystalline HfO₂ with an oxide layer of 75% Al and 25% Ga", "family": "dipole layers between amorphous silica and largely crystalline hafnia", "design": {"dopant": "Ga", "codopant": "Al", "share": 75}, "added_cations_1e14_per_cm2": {"Al": 5.44, "Ga": 1.81}, "method": "Learned potentials made this structure. NEP89 quenched the two films, and PET-MAD relaxed them, and then, with every mass set to 25 u, melted the middle of the stack at 5000 K, held it at 3200 K for 4.5 ps, cooled it to 1400 K in 9 ps and then to 100 K, and relaxed it. r²SCAN at 500 eV (PAW, Γ point, dipole correction) then relaxed it for up to 12 steps, towards 0.12 eV/Å. Atoms tagged 0 stayed where the potentials put them, and those tagged 2 moved as one body. The undoped stacks' and crystalline oxides' values were calculated beforehand in the DFT code, with the same PAW files. A threshold shift is the vacuum step of a blank, which is the same stack with a layer of HfO₂, less this stack's.", "check_against_measurements": "This method missed its check: for six elements, differences between mean shifts were 0.32 V off, where 0.25 was allowed and predicting no change gives 0.44. That supports a large change's direction, and not its size. The other quantities are unchecked. Measured with Al alone, in other stacks: +40 mV for each 10¹⁴/cm² (Suarez-Segovia et al., IEEE Electron Device Letters), and +0.12 V for 0.56 nm of its oxide (Zheng et al., IEEE Transactions on Electron Devices, 2022). No measured shift was compared for Ga.", "limits": "There is no silicon channel, gate metal or fixed charge, and the layer was put at the interface by hand. The potentials have no explicit long-range electrostatics. PET-MAD's energies favour large dipoles more than r²SCAN's do, so it probably exaggerates differences between layers. The slab's free faces can set its gap. The melt's height is fixed by an assumed volume for each oxide, which the added thickness mostly repeats.", "note": "This is one small glass. Its step scatters from glass to glass by 0.6 to 1.2 V, depending on the layer, so only the mean of many is a prediction. A state's shares are as the DFT code divides it among the atoms, and another division would give other shares.", "zero_of_the_shifts": "The blank only adds HfO₂ to HfO₂, which should shift nothing, yet its vacuum step lies 0.26 ± 0.05 V from that of the stack with no layer, for an unknown cause. So the zero of these shifts is unsure by about that much, and those from the blank were mostly more negative than the measured ones.", "threshold_shift_of_all_cells_V": {"mean": 0.193, "standard_error": 0.076, "cells": 128, "mean_from_the_stack_with_no_layer": 0.458}, "r2SCAN": {"vacuum_step_hafnia_less_silica_eV": -1.317, "slab_gap_eV": 4.065, "highest_filled_state_shares": {"O": 0.96, "Si": 0.0, "Hf": 0.04, "Al": 0.0, "Ga": 0.0}, "lowest_empty_state_shares": {"O": 0.58, "Si": 0.03, "Hf": 0.24, "Al": 0.04, "Ga": 0.1}, "threshold_shift_V": 0.401, "largest_force_left_eV_per_angstrom": 0.105, "dopants": {"Al": {"effective_coordination_number": 4.28, "oxygen_bond_angstrom": 1.794, "share_of_its_oxygens_on_Si": 0.48, "share_of_its_oxygens_on_Hf": 0.48}, "Ga": {"effective_coordination_number": 4.4, "oxygen_bond_angstrom": 1.89, "share_of_its_oxygens_on_Si": 0.43, "share_of_its_oxygens_on_Hf": 0.43}}, "Si_O_Si_bridges": 38, "oxygens_on_one_Si": 20, "O_O_bonds": 0}, "structure_from_the_learned_potentials": {"cell_angstrom": [10.5, 10.5, 29.0], "elements": "O O O O O O O O O O Si O O Si O Si O Si Si Si O O Si O Si Si O O O O O O O O O Si Si Si Si O O O O Si Si Si Si O O O O O O Si O Si Si Si O Si Si O O O Si O O O O O O O O O Hf O O Hf O O O O Hf Hf O Hf Hf O O O O O O O Hf Hf Hf O O O Hf O O O O Hf O O O O O Hf Hf O O O O Hf O O O Hf Hf O O Hf Hf O O O Hf O Hf O O Hf Hf O Hf O Hf O O O Al O Al O Ga O O O O O Al Ga O O Al O O Al O Al", "tags": "11111101011001100110110011000111111010000000110010101101010001010100000021221212222211112112111112211221111222121222221121212211222221111121221111111111111111111111", "positions_angstrom": [[2.664, 7.018, 12.18], [6.905, 6.679, 15.33], [9.4, 10.197, 10.962], [1.289, 0.46, 10.117], [9.744, 4.905, 11.305], [10.346, 3.437, 13.609], [4.453, 9.65, 6.931], [9.523, 9.92, 13.734], [8.537, 1.467, 6.482], [8.324, 7.09, 10.465], [3.766, 5.889, 12.293], [7.376, 3.233, 5.169], [0.946, 4.693, 7.171], [6.362, 5.948, 13.979], [5.879, 0.077, 10.746], [6.876, 3.673, 9.093], [5.668, 2.308, 6.694], [5.65, 0.725, 12.189], [1.329, 2.063, 10.441], [7.638, 4.477, 6.21], [7.496, 4.684, 10.139], [6.982, 2.112, 9.544], [7.037, 1.801, 5.954], [3.736, 7.984, 8.99], [2.696, 5.928, 16.695], [10.381, 10.284, 9.685], [4.227, 7.091, 6.583], [0.634, 2.072, 6.762], [2.06, 8.692, 7.064], [0.605, 5.864, 13.645], [4.84, 6.268, 13.482], [4.328, 5.797, 10.748], [4.215, 0.35, 12.812], [10.416, 2.437, 11.177], [8.108, 3.085, 12.528], [10.15, 5.696, 7.195], [7.202, 7.476, 11.554], [1.544, 3.213, 7.5], [5.978, 0.838, 9.341], [6.539, 0.26, 5.577], [0.088, 8.867, 8.897], [5.784, 6.479, 8.56], [7.687, 3.846, 7.708], [4.573, 2.698, 7.82], [5.064, 10.359, 16.572], [4.844, 7.02, 9.776], [0.469, 8.68, 7.315], [9.09, 5.178, 6.07], [5.804, 7.827, 10.824], [5.279, 3.87, 8.735], [2.179, 2.431, 14.464], [10.352, 9.984, 6.539], [3.152, 4.453, 12.876], [9.306, 9.222, 12.23], [9.738, 0.863, 8.669], [9.575, 3.468, 12.097], [5.798, 6.813, 6.952], [8.842, 5.601, 10.141], [4.536, 1.378, 8.776], [9.944, 0.983, 7.069], [3.575, 8.362, 7.401], [7.748, 8.765, 12.362], [6.461, 5.6, 6.123], [10.462, 2.233, 16.208], [6.073, 9.755, 6.794], [5.544, 2.409, 12.195], [9.519, 5.755, 8.688], [6.605, 8.215, 6.642], [3.15, 3.108, 7.159], [6.627, 10.364, 8.21], [1.504, 2.949, 9.088], [10.481, 7.232, 6.798], [4.646, 1.393, 22.013], [6.155, 0.272, 20.177], [1.144, 8.114, 23.403], [1.141, 9.368, 21.82], [7.937, 2.111, 15.037], [6.393, 5.529, 22.303], [1.822, 0.825, 18.274], [1.146, 6.642, 22.015], [6.392, 4.154, 23.773], [8.14, 9.37, 21.82], [9.893, 5.531, 22.303], [4.646, 2.862, 23.405], [2.491, 8.25, 19.722], [8.167, 4.595, 19.394], [7.841, 0.109, 14.906], [9.102, 9.683, 16.175], [8.143, 6.645, 22.013], [6.48, 5.219, 20.159], [9.919, 5.53, 20.07], [1.147, 4.116, 21.823], [9.145, 4.739, 15.762], [5.077, 2.506, 14.711], [4.63, 5.162, 19.337], [1.2, 9.942, 19.621], [3.87, 1.404, 18.71], [2.895, 1.714, 23.83], [2.893, 4.155, 23.781], [1.442, 8.515, 14.17], [5.1, 3.285, 16.536], [9.889, 1.716, 23.83], [2.895, 6.966, 23.831], [0.08, 8.302, 18.892], [4.676, 3.155, 19.02], [1.684, 1.426, 16.234], [1.568, 6.043, 17.857], [6.393, 9.406, 23.778], [8.144, 1.398, 22.004], [4.644, 6.644, 22.011], [7.95, 9.626, 18.494], [9.891, 0.28, 22.304], [8.994, 8.221, 17.668], [6.392, 6.963, 23.83], [9.893, 6.966, 23.829], [4.65, 9.369, 21.818], [4.641, 4.117, 21.822], [2.893, 0.28, 22.303], [10.119, 7.526, 15.959], [8.222, 2.649, 19.138], [1.143, 1.392, 22.02], [4.452, 8.827, 19.791], [4.645, 8.114, 23.403], [9.952, 0.283, 20.169], [2.894, 9.407, 23.772], [8.143, 2.864, 23.399], [3.635, 2.238, 13.072], [5.488, 1.347, 17.19], [8.144, 4.122, 21.817], [6.398, 1.713, 23.828], [8.143, 8.114, 23.404], [9.892, 4.157, 23.774], [6.396, 0.277, 22.302], [2.854, 5.533, 20.169], [3.102, 0.184, 20.223], [1.168, 6.584, 19.655], [8.013, 0.723, 19.637], [3.063, 7.388, 16.147], [1.144, 2.865, 23.407], [6.333, 9.75, 15.842], [2.894, 5.527, 22.307], [9.888, 9.407, 23.775], [3.74, 10.246, 15.646], [6.871, 0.612, 13.233], [6.73, 2.782, 13.619], [4.024, 5.098, 17.194], [2.598, 8.907, 15.455], [4.489, 9.859, 18.051], [0.046, 5.892, 15.393], [1.768, 5.004, 15.665], [3.242, 2.452, 17.033], [7.207, 6.275, 12.641], [5.025, 7.148, 19.104], [2.525, 2.307, 11.46], [1.166, 7.353, 12.884], [1.596, 4.216, 13.896], [8.288, 6.301, 17.881], [10.35, 8.05, 12.057], [9.411, 3.082, 15.148], [6.703, 4.288, 17.362], [1.242, 9.953, 16.061], [10.48, 9.113, 15.116], [6.581, 4.407, 14.442], [7.603, 5.474, 16.411]]}, "structure_after_r2SCAN": {"cell_angstrom": [10.5, 10.5, 29.0], "elements": "O O O O O O O O O O Si O O Si O Si O Si Si Si O O Si O Si Si O O O O O O O O O Si Si Si Si O O O O Si Si Si Si O O O O O O Si O Si Si Si O Si Si O O O Si O O O O O O O O O Hf O O Hf O O O O Hf Hf O Hf Hf O O O O O O O Hf Hf Hf O O O Hf O O O O Hf O O O O O Hf Hf O O O O Hf O O O Hf Hf O O Hf Hf O O O Hf O Hf O O Hf Hf O Hf O Hf O O O Al O Al O Ga O O O O O Al Ga O O Al O O Al O Al", "tags": "11111101011001100110110011000111111010000000110010101101010001010100000021221212222211112112111112211221111222121222221121212211222221111121221111111111111111111111", "positions_angstrom": [[2.662, 7.241, 12.094], [6.888, 7.035, 15.255], [9.295, 10.286, 10.901], [1.223, 0.515, 10.213], [9.741, 5.056, 11.308], [10.324, 3.729, 13.629], [4.453, 9.65, 6.931], [9.486, 10.153, 13.686], [8.537, 1.467, 6.482], [8.298, 7.163, 10.417], [3.755, 6.115, 12.282], [7.376, 3.233, 5.169], [0.946, 4.693, 7.171], [6.31, 6.229, 13.973], [5.854, 0.181, 10.798], [6.876, 3.673, 9.093], [5.668, 2.308, 6.694], [5.628, 0.899, 12.214], [1.261, 2.136, 10.478], [7.638, 4.477, 6.21], [7.5, 4.705, 10.126], [6.989, 2.114, 9.533], [7.037, 1.801, 5.954], [3.736, 7.984, 8.99], [2.71, 6.357, 16.655], [10.362, 10.293, 9.69], [4.227, 7.091, 6.583], [0.634, 2.072, 6.762], [2.06, 8.692, 7.064], [0.634, 6.183, 13.647], [4.79, 6.562, 13.484], [4.358, 5.894, 10.777], [4.174, 0.577, 12.83], [10.356, 2.564, 11.216], [8.08, 3.31, 12.574], [10.15, 5.696, 7.195], [7.197, 7.587, 11.51], [1.544, 3.213, 7.5], [5.978, 0.838, 9.341], [6.539, 0.26, 5.577], [0.088, 8.867, 8.897], [5.784, 6.479, 8.56], [7.687, 3.846, 7.708], [4.573, 2.698, 7.82], [5.16, 10.784, 16.611], [4.867, 7.073, 9.763], [0.469, 8.68, 7.315], [9.09, 5.178, 6.07], [5.814, 7.947, 10.761], [5.279, 3.87, 8.735], [2.174, 2.766, 14.457], [10.352, 9.984, 6.539], [3.14, 4.694, 12.871], [9.251, 9.385, 12.224], [9.738, 0.863, 8.669], [9.559, 3.646, 12.126], [5.798, 6.813, 6.952], [8.815, 5.667, 10.124], [4.536, 1.378, 8.776], [9.944, 0.983, 7.069], [3.575, 8.362, 7.401], [7.726, 8.855, 12.355], [6.461, 5.6, 6.123], [10.448, 2.69, 16.234], [6.073, 9.755, 6.794], [5.548, 2.585, 12.189], [9.519, 5.755, 8.688], [6.605, 8.215, 6.642], [3.15, 3.108, 7.159], [6.627, 10.364, 8.21], [1.504, 2.949, 9.088], [10.481, 7.232, 6.798], [4.678, 2.005, 21.993], [6.216, 0.886, 20.164], [1.175, 8.726, 23.383], [1.173, 9.98, 21.799], [7.909, 2.466, 15.05], [6.424, 6.141, 22.282], [1.838, 1.268, 18.234], [1.178, 7.254, 21.995], [6.424, 4.766, 23.752], [8.172, 9.982, 21.8], [9.925, 6.143, 22.282], [4.677, 3.474, 23.384], [2.506, 8.776, 19.751], [8.208, 5.158, 19.426], [7.896, 0.468, 14.914], [9.267, 10.175, 16.164], [8.175, 7.257, 21.992], [6.502, 5.792, 20.138], [9.948, 6.117, 20.067], [1.178, 4.728, 21.803], [9.12, 5.168, 15.734], [5.059, 2.776, 14.681], [4.666, 5.654, 19.295], [1.215, 10.467, 19.631], [3.917, 1.905, 18.676], [2.927, 2.327, 23.81], [2.925, 4.768, 23.761], [1.508, 8.867, 14.093], [5.152, 3.728, 16.453], [9.92, 2.328, 23.81], [2.927, 7.578, 23.81], [0.126, 8.831, 18.866], [4.706, 3.647, 18.999], [1.667, 1.875, 16.257], [1.593, 6.541, 17.824], [6.424, 10.018, 23.758], [8.176, 2.01, 21.984], [4.675, 7.256, 21.991], [8.055, 10.19, 18.469], [9.923, 0.892, 22.283], [9.047, 8.748, 17.647], [6.424, 7.575, 23.809], [9.925, 7.578, 23.808], [4.681, 9.981, 21.798], [4.672, 4.729, 21.801], [2.925, 0.892, 22.282], [10.136, 7.948, 15.913], [8.299, 3.227, 19.14], [1.174, 2.005, 21.999], [4.447, 9.318, 19.808], [4.677, 8.726, 23.382], [9.995, 0.863, 20.163], [2.925, 10.019, 23.751], [8.175, 3.476, 23.379], [3.612, 2.48, 13.06], [5.547, 1.814, 17.171], [8.175, 4.734, 21.797], [6.43, 2.325, 23.807], [8.174, 8.726, 23.384], [9.924, 4.769, 23.754], [6.427, 0.889, 22.282], [2.903, 6.084, 20.148], [3.12, 0.737, 20.21], [1.217, 7.102, 19.62], [8.062, 1.293, 19.609], [3.08, 7.795, 16.061], [1.175, 3.478, 23.387], [6.485, 10.14, 16.004], [2.926, 6.14, 22.287], [9.92, 10.019, 23.755], [3.9, 10.594, 15.628], [6.837, 0.741, 13.268], [6.666, 3.08, 13.632], [4.037, 5.54, 17.162], [2.703, 9.333, 15.338], [4.545, 10.35, 18.089], [0.065, 6.29, 15.392], [1.778, 5.378, 15.68], [3.288, 2.896, 16.978], [7.147, 6.387, 12.598], [5.006, 7.662, 19.063], [2.441, 2.448, 11.498], [1.211, 7.654, 12.857], [1.586, 4.534, 13.911], [8.323, 6.814, 17.861], [10.347, 8.263, 12.048], [9.361, 3.486, 15.169], [6.692, 4.786, 17.354], [1.354, 10.417, 15.894], [10.561, 9.503, 15.05], [6.458, 4.695, 14.496], [7.626, 5.958, 16.435]]}, "run_times": ["melt and quench of 2 cells with the learned potential PET-MAD, 64 runs (164 atoms): 2,020 to 6,448 s each on 4 vCPUs (AMD EPYC, Intel Xeon).", "r²SCAN relaxation, 128 runs (164 atoms): 102 to 666 s each on 16 vCPUs (AMD EPYC, Intel Xeon).", "HSE06 single point, 4 runs (164 atoms): 408 to 1,128 s each on 16 vCPUs (AMD EPYC, Intel Xeon)."]}